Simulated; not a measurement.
{"formula": "NpSe4Br6", "space_group": "P-1", "property": "effective masses", "method": {"name": "r²SCAN+rVV10 without spin–orbit coupling or phonons, as the bare bands' conductivity masses, averaged over each edge's carriers at 300 K", "program": "The DFT code and BoltzTraP2 26.3.1", "known_error": "We have no test on magnets or on crystals of molecules or on f bands, whose masses depend strongly on the functional, and whose real carriers often hop as small polarons."}, "notes": ["A carrier's mass is the harmonic mean over directions.", "The distance to the next band is the least at one k-point, among the states within 0.1 eV of the edge.", "A density-of-states mass is that of one band with both spins which would hold as many carriers.", "The moments are held in their order, which a real crystal may have lost at 300 K. Another order, even of nearly the same energy, can halve or double a heavy mass.", "In reality an actinide's 5f bands are much changed by spin–orbit coupling and by correlation, which are left out, so the figures for any edge that is made of them are only a rough guide.", "Coordinates of k are in the reciprocal axes of the conventional cell.", "The remaining notes are on the crystal's structure and ground state.", "A partly filled 5f shell has several states in r²SCAN, and a calculation can end in one that is up to 0.1 eV per atom above the lowest, with another gap and another ranking of the magnetic orders.", "The ground state's moments on neptunium are the spins alone, without the orbital moments that spin–orbit coupling brings. The real moments on neptunium, and their order, may be quite different, or they may vanish.", "r²SCAN puts the filled 5f levels of neptunium too high and the empty ones too low, so the real gap may be much wider than r²SCAN's, as it was by 1.5 to 2 eV in our tests of three dioxides.", "r²SCAN+rVV10 can choose the wrong magnetic order, or give one to a crystal that really has none."], "caution": "Some of these results are doubtful; see the notes after them.", "values": {"electron_mass_mₑ": 1.3, "electron_masses_by_direction_mₑ": {"at 5° from c": 0.54, "at 4° from a": 2.6, "at 5° from the normal to the ac plane": 16}, "electron_density_of_states_mass_mₑ": 1.9, "effective_density_of_conduction_states_at_300_K_per_cm3": 6.8e+19, "conduction_bottom_at": "zone-boundary point k = (0.5, 0, 0)", "distance_to_the_next_conduction_band_of_its_spin_eV": 0.61, "distance_to_the_conduction_bottom_of_the_other_spin_eV": 0.02, "hole_mass_mₑ": 1.6, "hole_masses_by_direction_mₑ": {"at 19° from [110]": 0.93, "at 19° from the normal to the ab plane": 1.7, "at 7° from [1−10]": 5.9}, "hole_density_of_states_mass_mₑ": 1.2, "effective_density_of_valence_states_at_300_K_per_cm3": 3.5e+19, "valence_top_at": "zone-boundary point k = (0, 0, 0.5)", "distance_to_the_next_valence_band_of_its_spin_eV": 0.18, "distance_to_the_valence_top_of_the_other_spin_eV": 0.46}, "structure": {"cell": {"a": 7.002, "b": 6.764, "c": 7.704, "alpha": 99.78, "beta": 92.98, "gamma": 99.96}, "sites": [["Np", "1a", 0, 0, 0], ["Se", "2i", 0.2878, 0.37, 0.5289], ["Se", "2i", 0.4584, 0.6978, 0.6395], ["Br", "2i", 0.0659, 0.6344, 0.8122], ["Br", "2i", 0.1758, 0.9238, 0.3107], ["Br", "2i", 0.3511, 0.1939, 0.9223]], "relaxed_in": "r²SCAN+rVV10", "starting_structure": "a guess, made by putting other elements into another crystal's structure, and relaxing or resizing it with learned potentials"}, "ground_state": {"method": "r²SCAN+rVV10", "program": "dft", "energy_above_hull_meV_per_atom": 0, "magnetic_order": "ferromagnetic", "kind_of_order_is_decided_in_this_method": false}, "notes_on_the_results": {"notes": ["The gap of these bands, 0.62 eV, is well under HSE06's, 1.22, so their edges may be other states than the real ones, or have other shapes.", "The remaining notes are on the crystal's structure and ground state.", "The crystal's relaxation moved far from the starting structure.", "The magnetic order is undecided, since the lowest states are too close to rank with confidence.", "The gap depends on the order: in r²SCAN+rVV10 and on the same k-points, another state, with opposed spins and no net moment, has a gap that is 0.14 eV wider."]}, "run_times": {"this_property": ["r²SCAN+rVV10 single point with band energies, 5 runs (11 atoms, 120 k-points, spin-polarised): from 2.0 min (bands at 82 k-points) to 3.6 min (bands at 320 k-points) on 16 vCPUs (Intel Xeon), summing to 14 min.", "BoltzTraP2, band interpolation and Boltzmann transport (11 atoms, 7 bands, 607 irreducible k-points): 9 s on 4 vCPUs (AMD EPYC).", "Together these used 3.7 vCPU-hours."]}}